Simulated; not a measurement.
{"formula": "BaRu4Sb12", "space_group": "Im-3", "property": "phonon spectrum", "method": {"name": "harmonic phonons by finite displacements in r²SCAN", "program": "The DFT code for the forces and phonopy 4.13 for the interpolation, with our own scripts for the force constants and sums", "known_error": "In our tests on crystals that r²SCAN makes metals without moments, the entropy at 298 K was typically 2% from the measured one and at worst 13% too low (13 crystals), the highest optical frequency at Γ, without any longitudinal shift, typically 4% and at worst 14% (14), and the zone's boundary wasn't tested."}, "notes": ["The force constants are from frozen waves at 3 distinct wavevectors, on a superlattice that is at least 16 Å across.", "The electrons are smeared by 0.15 eV, which weakens any anomaly that comes from the Fermi surface.", "The sums over the modes are given whether or not the crystal survives to each temperature, and leave out anharmonicity, thermal expansion and the electrons' part.", "The k-points can move a metal's low modes far: in our tests a denser mesh raised one by half in one metal, and made a large imaginary one real in another.", "An instability that the Fermi surface causes between the calculated wavevectors could be missed, as could a weak one to a uniform strain.", "The Debye temperature is that of a Debye spectrum with the same mean frequency, and can lie far from the usual one, which rests on the sound waves.", "The dispersion's lines are in the reciprocal axes of the conventional cell, and run from Γ up to the wave that doubles the primitive cell. A point with * is interpolated, which is least sure for the lowest branches, and can make a real mode imaginary.", "The values leave out spin–orbit coupling."], "values": {"has_imaginary_modes": false, "highest_frequency_cm-1": 218, "optical_frequencies_at_gamma_cm-1": [68, 68, 68, 81, 92, 92, 92, 93, 93, 93, 104, 104, 104, 113, 113, 113, 120, 120, 128, 128, 139, 139, 139, 144, 150, 150, 150, 157, 157, 157, 162, 162, 164, 178, 178, 178, 182, 182, 182, 187, 197, 197, 197, 210, 210, 218, 218, 218], "frequencies_at_zone_boundary_cm-1": {"N": [51, 61, 66, 67, 76, 77, 83, 83, 83, 89, 92, 96, 96, 98, 101, 110, 110, 114, 114, 119, 120, 124, 129, 132, 134, 138, 138, 139, 142, 145, 149, 155, 161, 161, 162, 166, 169, 170, 178, 187, 188, 188, 194, 205, 205, 206, 206, 213, 215, 215, 216], "H": [57, 57, 57, 65, 65, 65, 75, 75, 75, 89, 89, 89, 105, 105, 105, 109, 109, 109, 116, 120, 120, 122, 122, 122, 139, 139, 139, 144, 144, 157, 157, 159, 160, 160, 160, 165, 165, 165, 183, 183, 183, 192, 200, 205, 205, 205, 211, 211, 216, 216, 216]}, "dispersion_cm-1": {"(ζ, 0, 0)": {"ζ = 0": [0, 0, 0, 68, 68, 68, 81, 93, 93, 93, 93, 93, 93, 104, 104, 104, 113, 113, 113, 120, 120, 128, 128, 139, 139, 139, 144, 150, 150, 150, 157, 157, 157, 162, 162, 164, 178, 178, 178, 182, 182, 182, 187, 197, 197, 197, 210, 210, 218, 218, 218], "ζ = 1/2*": [39, 40, 65, 69, 70, 75, 81, 82, 85, 88, 89, 94, 97, 103, 106, 106, 110, 114, 116, 117, 120, 126, 127, 130, 134, 138, 139, 143, 147, 150, 154, 157, 160, 160, 163, 167, 168, 169, 182, 183, 187, 189, 192, 200, 203, 205, 206, 214, 215, 216, 217], "ζ = 1": [57, 57, 57, 65, 65, 65, 75, 75, 75, 89, 89, 89, 105, 105, 105, 109, 109, 109, 116, 120, 120, 122, 122, 122, 139, 139, 139, 144, 144, 157, 157, 159, 160, 160, 160, 165, 165, 165, 183, 183, 183, 192, 200, 205, 205, 205, 211, 211, 216, 216, 216]}, "(ζ, ζ, 0)": {"ζ = 0": [0, 0, 0, 68, 68, 68, 81, 93, 93, 93, 93, 93, 93, 104, 104, 104, 113, 113, 113, 120, 120, 128, 128, 139, 139, 139, 144, 150, 150, 150, 157, 157, 157, 162, 162, 164, 178, 178, 178, 182, 182, 182, 187, 197, 197, 197, 210, 210, 218, 218, 218], "ζ = 1/4*": [30, 37, 55, 67, 72, 74, 78, 86, 87, 88, 94, 96, 96, 100, 104, 105, 108, 115, 115, 124, 127, 127, 129, 132, 133, 136, 141, 146, 146, 151, 152, 157, 159, 161, 162, 167, 170, 172, 178, 184, 187, 188, 190, 198, 200, 202, 209, 211, 217, 218, 218], "ζ = 1/2": [51, 61, 66, 67, 76, 77, 83, 83, 83, 89, 92, 96, 96, 98, 101, 110, 110, 114, 114, 119, 120, 124, 129, 132, 134, 138, 138, 139, 142, 145, 149, 155, 161, 161, 162, 166, 169, 170, 178, 187, 188, 188, 194, 205, 205, 206, 206, 213, 215, 215, 216]}, "(ζ, ζ, ζ)": {"ζ = 0": [0, 0, 0, 68, 68, 68, 81, 93, 93, 93, 93, 93, 93, 104, 104, 104, 113, 113, 113, 120, 120, 128, 128, 139, 139, 139, 144, 150, 150, 150, 157, 157, 157, 162, 162, 164, 178, 178, 178, 182, 182, 182, 187, 197, 197, 197, 210, 210, 218, 218, 218], "ζ = 1/2*": [70, 70, 70, 70, 70, 82, 82, 82, 86, 86, 86, 97, 98, 98, 98, 108, 116, 116, 116, 120, 120, 129, 129, 129, 134, 134, 134, 141, 141, 141, 148, 148, 156, 162, 162, 162, 173, 173, 173, 191, 191, 191, 197, 207, 207, 207, 207, 207, 215, 215, 215], "ζ = 1": [57, 57, 57, 65, 65, 65, 75, 75, 75, 89, 89, 89, 105, 105, 105, 109, 109, 109, 116, 120, 120, 122, 122, 122, 139, 139, 139, 144, 144, 157, 157, 159, 160, 160, 160, 165, 165, 165, 183, 183, 183, 192, 200, 205, 205, 205, 211, 211, 216, 216, 216]}}, "density_of_states": {"bin_width_cm-1": 20, "percent_of_modes": [0, 1, 3, 10, 13, 13, 13, 12, 12, 9, 15]}, "mean_frequency_cm-1": 138, "mean_frequency_by_element_cm-1": {"Ba": 84, "Ru": 175, "Sb": 130}, "debye_temperature_of_the_mean_frequency_K": 264, "widest_gap_cm-1": 0, "zero_point_energy_meV_per_atom": 25.6, "vibrational_free_energy_meV_per_atom": {"50 K": 25, "100 K": 20, "200 K": -2, "298 K": -35, "600 K": -182, "1000 K": -437}, "vibrational_entropy_J_per_K_mol_atoms": {"50 K": 4.2, "100 K": 13.7, "200 K": 28.1, "298 K": 37.4, "600 K": 54.5, "1000 K": 67.2}, "isochoric_heat_capacity_J_per_K_mol_atoms": {"50 K": 9.0, "100 K": 18.0, "200 K": 22.8, "298 K": 23.9, "600 K": 24.7, "1000 K": 24.9}, "isochoric_specific_heat_at_298_K_J_per_g_K": 0.203, "mean_on_site_force_constant_N_per_m": {"Ba": 62, "Ru": 197, "Sb": 133}, "rms_displacement_along_one_axis_at_298_K_Å": {"Ba": 0.097, "Ru": 0.066, "Sb": 0.076}, "rms_displacement_along_one_axis_at_0_K_Å": {"Ba": 0.04, "Ru": 0.033, "Sb": 0.035}}, "structure": {"cell": {"a": 9.378}, "sites": [["Ba", "2a", 0, 0, 0], ["Ru", "8c", 0.25, 0.25, 0.25], ["Sb", "24g", 0, 0.1596, 0.3444]], "relaxed_in": "r²SCAN", "starting_structure": "a calculated one from the Materials Project"}, "ground_state": {"method": "r²SCAN", "program": "dft", "energy_above_hull_meV_per_atom": 0, "magnetic_order": "none"}, "notes_on_the_results": {"notes": ["The zone's boundary is listed only where a wave doubles the cell. The softest mode there has 61% of its kinetic energy on Sb and 30% on Ba, and moves the atoms mostly across the wavevector. Ba moves furthest.", "The spectrum has no gap wider than 6 cm⁻¹.", "The remaining notes are on the crystal's structure and ground state.", "The ground state's Fermi level lies about 1.1 eV below a gap of about 0.5 eV, with 2 holes between them for every 17 atoms."]}, "run_times": {"this_property": ["r²SCAN single point (17 atoms, 6×6×6 k-mesh): 28 s on 4 vCPUs (AMD EPYC).", "r²SCAN single point, 24 runs: from 41 s (17 atoms, 6×6×6 k-mesh) to 4.3 min (34 atoms, 108 k-points) on 16 vCPUs, summing to 44 min.", "phonopy, phonon spectrum and thermal properties from given force constants (17 atoms): 2 s on 4 vCPUs (AMD EPYC).", "phonopy, phonon density of states from given force constants (17 atoms): 2 s on 4 vCPUs (AMD EPYC).", "phonopy, phonon dispersion from given force constants (17 atoms): 2 s on 4 vCPUs (AMD EPYC).", "Together these used 12 vCPU-hours."]}}